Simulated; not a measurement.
{"formula": "Ti3Ni", "space_group": "Pm-3n", "property": "Bader charges", "method": {"name": "r²SCAN, with Bader's analysis of the density", "program": "our DFT code", "known_error": "In our tests on over 100 crystals, our DFT code's and VASP's mean charges of an element differed by 0.01 e in the median, and by about 0.3 e at most, in perchlorates, where our DFT code's match a calculation with all the electrons."}, "notes": ["A Bader charge is not an oxidation state: in a salt it's usually smaller, and in an alloy it also counts how the atoms share the space.", "Our own script averages the atoms' charges, and gives any maximum of the density on a bond between two like atoms of a non-metal or metalloid to those atoms.", "Electrons between the atoms, as in an electride, count as an atom's unless the density has a maximum there."], "caution": "The crystal's structure or ground state is in some doubt; see the notes after the results.", "structure": {"cell": {"a": 4.926}, "sites": [["Ti", "6c", 0.25, 0, 0.5], ["Ni", "2a", 0, 0, 0]], "relaxed_in": "r²SCAN", "starting_structure": "a calculated one from the Alexandria database"}, "values": {"mean_charges_e": {"Ti": 0.69, "Ni": -2.06}, "mean_basin_volumes_Å3": {"Ti": 12.9, "Ni": 21.2}}, "ground_state": {"method": "r²SCAN", "program": "our DFT code", "energy_above_hull_meV_per_atom": 31, "magnetic_order": "antiferromagnetic", "kind_of_order_is_decided_in_this_method": false}, "repeats": [{"of": "Bader's analysis", "report": ["The program critic2 divided VASP's r²SCAN density of our DFT code's structure among the atoms by Bader's method.", "Bader charges, in e, as each element's mean: Ti +0.66 and Ni −1.99."]}], "notes_on_the_results": {"notes": ["The remaining notes are on the crystal's structure and ground state.", "The magnetic order is undecided, since the lowest states are too close to rank with confidence. DFT often gives a metal weak moments that the real one lacks, so this one's may not be real.", "In its magnetic order, a distortion strains the crystal by up to 1.1%, which is averaged out in the structure that is given."]}, "run_times": {"this_property": ["Our DFT code, r²SCAN single point with Bader charges (16 atoms, 432 k-points, spin-polarised): 38 s on 16 vCPUs (AMD EPYC)."]}}